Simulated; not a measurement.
{"formula": "AlNb3(PO4)6", "space_group": "R3", "property": "Pockels effect", "method": {"name": "r²SCAN perturbation theory for χ⁽²⁾, the Raman tensors, the Born charges and the vibrations at Γ, in a clamped cell at 0 K and at low optical frequency", "program": "The DFT code, with our own scripts for combining those by Veithen, Gonze and Ghosez's formula", "known_error": "In our tests on ten bulk crystals with gaps over 1.5 eV in r²SCAN, a main entry was typically 16% from the measured one and 0.6 to 1.3 times it, but three or four times off against films of AlN and GaN, and other entries were rougher."}, "notes": ["r is in Voigt's notation, with x along a and z along c. Symmetry gives the entries that aren't listed, and all change sign in the inverted crystal.", "Each largest value is over all polarisations of the light and directions of the field. The field's sense, which isn't given, is the one that makes r positive, and its parts' signs follow that.", "A field E changes the refractive index n by −n³rE/2.", "The remaining notes are on the crystal's structure and ground state.", "In a wide-gap oxide of Ti, V, Nb, Ta, Mo or W, the gap in r²SCAN is typically 0 to 15% below the measured edge of absorption, by our tests."], "values": {"largest_r_pm_per_V": 2.06, "largest_n3r_pm_per_V": 11.4, "largest_n3r_over_the_permittivity_along_the_field_pm_per_V": 1.11, "of_the_largest_r": {"light_polarised": "along c", "field": "along c", "electrons_part_pm_per_V": 0.81, "ions_part_pm_per_V": 1.25, "clamped_permittivity_along_the_field": 10.3, "vibrations_that_give_most": [{"frequency_cm-1": 326, "part_pm_per_V": 0.57, "kinetic_energy": "75% on O and 14% on Nb"}, {"frequency_cm-1": 931, "part_pm_per_V": 0.48, "kinetic_energy": "65% on O and 35% on P"}]}, "r_pm_per_V": {"r33": 2.06, "r11": 1.26, "r22": -0.74, "r13": -0.67, "r51": -0.22, "r41": -0.21}, "electrons_parts_pm_per_V": {"r33": 0.81, "r11": 0.5, "r22": -0.42, "r13": -0.31, "r51": -0.32, "r41": 0.0}, "ions_parts_pm_per_V": {"r33": 1.25, "r11": 0.76, "r22": -0.32, "r13": -0.36, "r51": 0.1, "r41": -0.21}, "refractive_indices_for_light_polarised": {"across c": 1.811, "along c": 1.772}}, "structure": {"cell": {"a": 8.595, "c": 22.054}, "sites": [["Al", "3a", 0, 0, 0.0007], ["Nb", "3a", 0, 0, 0.2183], ["Nb", "3a", 0, 0, 0.4995], ["Nb", "3a", 0, 0, 0.7163], ["P", "9b", 0.0046, 0.728, 0.1048], ["P", "9b", 0.015, 0.2958, 0.6089], ["O", "9b", 0.0182, 0.1979, 0.2658], ["O", "9b", 0.0413, 0.8443, 0.0506], ["O", "9b", 0.0322, 0.2003, 0.5522], ["O", "9b", 0.036, 0.8299, 0.764], ["O", "9b", 0.1645, 0.697, 0.116], ["O", "9b", 0.1664, 0.4679, 0.3297], ["O", "9b", 0.164, 0.6919, 0.8302], ["O", "9b", 0.1802, 0.4722, 0.6181]], "relaxed_in": "r²SCAN", "starting_structure": "a calculated one from the Materials Project"}, "ground_state": {"method": "r²SCAN", "program": "dft", "energy_above_hull_meV_per_atom": 0, "magnetic_order": "none"}, "notes_on_the_results": {"notes": ["The electrons' response keeps r²SCAN's own gap, which is about 3.4 eV on its k-mesh, though a mesh can miss the band edges. The cell is clamped, as above its acoustic resonances, so the part that a piezoelectric strain adds is left out.", "The product n³r is largest for about the same light and field as r.", "The ratio of n³r to the clamped permittivity along the field is largest for about the same light and field as r."]}, "run_times": {"this_property": ["r²SCAN DFPT Raman tensors and χ⁽²⁾ with their ground state (34 atoms, 2×2×2 k-mesh, further k-points of its own for the field's response): 3.5 min on 16 vCPUs (Intel Xeon).", "r²SCAN DFPT Γ-point phonons, permittivity and Born charges with their ground state (34 atoms, 25 k-points, further k-points of its own for the field's response): 12 min on 4 vCPUs (Intel Xeon Platinum 8175M).", "Together these used 1.7 vCPU-hours."]}}